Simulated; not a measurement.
{"formula": "CuCNH2S2", "space_group": "P2_12_12_1", "property": "Bader charges", "method": {"name": "r²SCAN, with Bader's analysis of the density", "program": "our DFT code", "known_error": "In our tests on over 100 crystals, our DFT code's and VASP's mean charges of an element differed by 0.01 e in the median, and by about 0.3 e at most, in perchlorates, where our DFT code's match a calculation with all the electrons."}, "notes": ["Sites are numbered by element in the order of the structure's list, and are given only where an element's atoms differ by 0.05 e or more.", "A Bader charge is not an oxidation state: in a salt it's usually smaller, and in an alloy it also counts how the atoms share the space.", "Our own script averages the atoms' charges, and gives any maximum of the density on a bond between two like atoms of a non-metal or metalloid to those atoms.", "The remaining notes are on the crystal's structure and ground state.", "r²SCAN puts Cu's and Ag's filled d levels too high, so such a compound's gap is typically 0.6 to 1.1 eV too narrow, and can close."], "values": {"mean_charges_e": {"Cu": 0.52, "C": 0.28, "N": -1.28, "H": 0.47, "S": -0.23}, "charges_of_unlike_sites_e": {"S1": -0.19, "S2": -0.27}, "mean_basin_volumes_Å3": {"Cu": 13.9, "C": 8.4, "N": 15.0, "H": 3.2, "S": 24.6}}, "structure": {"cell": {"a": 5.922, "b": 6.651, "c": 9.5}, "sites": [["Cu", "4a", 0.0876, 0.2397, 0.1295], ["C", "4a", 0.0841, 0.0665, 0.7953], ["N", "4a", 0.0013, 0.0905, 0.6674], ["H", "4a", 0.0951, 0.0618, 0.5801], ["H", "4a", 0.1578, 0.6436, 0.846], ["S", "4a", 0.0889, 0.6066, 0.5619], ["S", "4a", 0.14, 0.0183, 0.3152]], "relaxed_in": "r²SCAN", "starting_structure": "a calculated one from the Materials Project"}, "ground_state": {"method": "r²SCAN", "program": "our DFT code", "energy_above_hull_meV_per_atom": 93, "magnetic_order": "none"}, "run_times": {"this_property": ["Our DFT code, r²SCAN single point with Bader charges (28 atoms, 96 k-points): 23 s on 16 vCPUs (AMD EPYC)."]}}